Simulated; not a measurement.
{"formula": "BaLa2P", "space_group": "R-3m", "property": "a calculation that gave no result", "of": {"calculation": "magnetocrystalline anisotropy", "settings": {"functional": "r2SCAN", "self-consistent": false}}, "method": {"name": "magnetocrystalline anisotropy, for the crystal as relaxed in r²SCAN+rVV10", "program": "dft"}, "notes": ["The remaining notes are on the crystal's structure and ground state.", "r²SCAN+rVV10 can give a metal moments that are too large, or that the real one lacks, and can choose the wrong order."], "structure": {"cell": {"a": 4.168, "c": 32.055}, "sites": [["Ba", "3a", 0, 0, 0], ["La", "6c", 0, 0, 0.2187], ["P", "3b", 0, 0, 0.5]], "relaxed_in": "r²SCAN+rVV10", "starting_structure": "a calculated one from the Alexandria database"}, "ground_state": {"method": "r²SCAN+rVV10", "program": "dft", "energy_above_hull_meV_per_atom": 101, "magnetic_order": "ferromagnetic"}, "notes_on_the_results": {"notes": ["The anisotropy is not settled, since the spins' response to spin–orbit coupling could not be solved."]}, "run_times": {"this_calculation": ["r²SCAN single point with force-theorem magnetic anisotropy, stopped by an error (4 atoms, 392 k-points, spin-polarised): 34 s on 16 vCPUs (Intel Xeon)."]}}